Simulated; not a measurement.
{"formula": "NaLiNH", "space_group": "Pnma", "property": "effective masses", "method": {"name": "r²SCAN without spin–orbit coupling or phonons, as the bare bands' conductivity masses, averaged over each edge's carriers at 300 K", "program": "The DFT code and BoltzTraP2 26.3.1", "known_error": "In our tests against HSE06 with spin–orbit coupling, r²SCAN's mean masses were 8% off for the electrons of 12 semiconductors and 13% off for the holes of nine, which were mostly too light."}, "notes": ["A carrier's mass is the harmonic mean over directions.", "The distance to the next band is the least at one k-point, among the states within 0.1 eV of the edge.", "Values are capped at 50 mₑ. A heavier mass is only rough, and the interpolation's noise can make it far too light.", "The remaining notes are on the crystal's structure and ground state.", "The gap in r²SCAN is typically 20 to 30% too narrow, by our tests."], "values": {"electron_mass_mₑ": 0.38, "electron_masses_by_direction_mₑ": {"along a": 0.3, "along b": 0.35, "along c": 0.62}, "electron_density_of_states_mass_mₑ": 0.39, "effective_density_of_conduction_states_at_300_K_per_cm3": 6.2e+18, "conduction_bottom_at": "Γ", "distance_to_the_next_conduction_band_eV": 2.21, "hole_mass_mₑ": 1.8, "hole_masses_by_direction_mₑ": {"along b": 0.76, "along c": 2.5, "along a": "over 50"}, "hole_density_of_states_mass_mₑ": 5.0, "effective_density_of_valence_states_at_300_K_per_cm3": 2.8e+20, "valence_top_at": "Γ", "distance_to_the_next_valence_band_eV": 0.0}, "structure": {"cell": {"a": 8.837, "b": 3.792, "c": 5.408}, "sites": [["Na", "4c", 0.1816, 0.25, 0.0476], ["Li", "4c", 0.0368, 0.25, 0.5966], ["N", "4c", 0.4311, 0.25, 0.2224], ["H", "4c", 0.4281, 0.25, 0.4117]], "relaxed_in": "r²SCAN", "starting_structure": "a calculated one, made by putting other elements into a structure from the Materials Project or the Crystallography Open Database and relaxing it with the learned potential PET-OMat"}, "ground_state": {"method": "r²SCAN", "program": "dft", "energy_above_hull_meV_per_atom": 0, "magnetic_order": "none"}, "notes_on_the_results": {"notes": ["Holes, whose edge lies at Γ: 0.76 mₑ along b, 2.55 along c and 250 along a, with a harmonic mean of 1.76. Their density-of-states mass, with all bands and valleys, is 4.97 mₑ. At the edge's own wavevector, the next band lies 0.01 eV lower. Among the states within 0.1 eV of the edge, that vertical distance falls to zero."]}, "run_times": {"this_property": ["r²SCAN single point with band energies (16 atoms, 48 k-points, bands at 64 k-points): 15 s on 4 vCPUs (Intel Xeon).", "r²SCAN single point with band energies, 5 runs (16 atoms, 48 k-points): from 4 s (bands at 230 k-points) to 10 s (bands at 320 k-points) on 16 vCPUs, summing to 34 s.", "BoltzTraP2, band interpolation and Boltzmann transport (16 atoms, 5 bands, 591 irreducible k-points): 27 s on 4 vCPUs (AMD EPYC).", "Together these used 12 vCPU-minutes."]}}